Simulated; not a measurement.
{"formula": "EuIrIn4", "space_group": "Pmma", "property": "Mössbauer parameters", "of": {"nucleus": "193Ir"}, "method": {"name": "r²SCAN", "program": "dft", "known_error": "These runs use the DFT code's usual PAW data, as the ground state did."}, "notes": ["The hyperfine field rests on the calculated magnetic order, leaves out its orbital and dipolar parts, which can be as large, and isn't given as a value. It has hardly been tested at this nucleus, and may be several times off.", "Spin–orbit coupling is left out, which can move the gradients at and beside Eu, Ir and In. In our tests it moved some heavy elements' by next to nothing, and Bi's in Bi₂Se₃ by over half.", "The gradients are those of the magnetic state, whose order, uneven filling of the orbitals or slight distortion can give a site a gradient or an asymmetry that the structure's symmetry forbids.", "The remaining notes are on the crystal's structure and ground state.", "r²SCAN puts Eu's filled 4f levels too high, which narrows the gap of a compound of divalent Eu or closes it, and its volume can be 5% too small.", "r²SCAN can choose the wrong magnetic order in a metal."], "caution": "The crystal's structure or ground state is in some doubt; see the notes after the results.", "values": {"sites": {"Ir": {"isomer_shift_mm_per_s": -0.39, "quadrupole_splitting_mm_per_s": 0.14, "Vzz_1e21_V_per_m2": 0.88, "asymmetry": 0.47, "Vzz_axis": "along c", "contact_hyperfine_field_T": null}}}, "structure": {"cell": {"a": 8.597, "b": 4.346, "c": 7.564}, "sites": [["Eu", "2e", 0.25, 0, 0.3928], ["Ir", "2e", 0.25, 0, 0.8039], ["In", "2a", 0, 0, 0], ["In", "2f", 0.25, 0.5, 0.0616], ["In", "4j", 0.0652, 0.5, 0.687]], "relaxed_in": "r²SCAN", "starting_structure": "a calculated one from the Open Quantum Materials Database"}, "ground_state": {"method": "r²SCAN", "program": "dft", "energy_above_hull_meV_per_atom": 5, "magnetic_order": "antiferromagnetic", "kind_of_order_is_decided_in_this_method": false}, "notes_on_the_results": {"notes": ["The parameters are for atoms at rest. Velocities are for the γ ray of 73 keV. The splitting has the sign of eQVzz, for the ground level's tabulated quadrupole moment Q of +751 mb (Stone, IAEA, INDC(NDS)-0833, 2021).", "At Ir, a coarser mesh of k-points changes the quadrupole splitting by 0.02 mm/s.", "At Ir the calculation gives a contact hyperfine field of size 14.3 T.", "By Löwdin's projections in the DFT code, Ir's d orbitals hold 8.19 electrons, and dxy + dx²−y² − (dxz + dyz)/2 − dz² is −0.03, with z along the axis of Vzz. These counts move charge from anions to cations, so they compare only between sites with like neighbours, and to about 0.03 electron. A positive imbalance makes Vzz more positive, but uneven p orbitals, which aren't counted, often outweigh it.", "The isomer shift is against Ir metal, from the density at the nucleus by a straight line that is fitted to the measured shifts of 7 sites. So few sites make the known error itself unsure, and five of them are complex ions, which we calculated in salts of our own choice.", "The remaining notes are on the crystal's structure and ground state.", "The magnetic order is undecided, since the lowest states are too close to rank with confidence.", "Spin–orbit coupling takes the ground state's density of states at the Fermi level from 0.41 to 0.56 per eV per atom."]}, "run_times": {"this_property": ["r²SCAN single point with electric field gradients (24 atoms, 330 k-points, spin-polarised): 3.3 min on 16 vCPUs (Intel Xeon).", "r²SCAN single point with electric field gradients on a coarser k-mesh as a check (24 atoms, 180 k-points, spin-polarised): 59 s on 16 vCPUs (Intel Xeon).", "r²SCAN single point (24 atoms, 180 k-points, spin-polarised): 93 s on 16 vCPUs (AMD EPYC).", "Together these used 94 vCPU-minutes."]}}